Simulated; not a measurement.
{"property": "XPS core-level shifts at a defect", "host": "α-quartz SiO₂", "formula": "SiO2", "space_group": "P3_221", "defect": "Mg on a site of Si next to an interstitial Li", "symbol": "Mg_Si–Li_i(-1)", "charge": -1, "series": ["Core-level shifts of Mg in α-quartz SiO₂", "Core-level shifts of Li in α-quartz SiO₂", "Core-level shifts of the host's atoms around a guest on a site of Si next to an interstitial Li in α-quartz SiO₂"], "method": "Every value is calculated by DFT, and not measured, in the plane-wave PAW program VASP 6.6.1. The cell has 144 sites, on a lattice from r²SCAN in our DFT code, with one mean-value k-point, a cutoff of 410 eV and the PAW files Li_GW, Mg_GW, O and Si_GW. The start is the lowest state of this charge in an earlier search of many sites, shapes and spins, in r²SCAN and HSE06. Its relaxation is in the meta-GGA r²SCAN, as a closed shell. That state's bonds, charges and core levels are used to choose at most three atoms, within 5.5 Å of the defect. On that structure, r²SCAN, the screened hybrid HSE06 and the GGA PBEsol give each one's binding energy as the difference of two total energies (ΔSCF), without and with a whole core hole. Its electron leaves the cell, the valence electrons relax, and the atoms and the other core electrons are held. The hole has no spin, and there is no spin–orbit coupling. Such an energy holds a constant of the PAW file, so only its shift is given, from a reference in the same supercell. Our own code aligns each cell with the perfect one by its far atoms' core levels, and takes out the potential of a charged defect's images, as Kumagai and Oba's point charges (Phys. Rev. B 89, 195205) in the crystal's calculated static permittivity. Bader charges are from critic2, with the smooth valence density summed in the whole density's basins, so they can differ from all-electron ones. The warm-ups start from neutral atoms' density, which in a charged cell draws a harmless warning from VASP's mixer (BRMIX).", "definitions": "A positive shift is to a higher binding energy. It's that between two peaks of one sample, with one Fermi level, in the limit of few defects. A defect that moves the Fermi level also moves all the peaks together, which isn't counted. A charged defect's own potential is counted, with no screening by free carriers or by a nearby defect of the other sign. The initial-state part is from the Kohn–Sham core level in the ground state, and the screening part is the rest, which is negative where the electrons screen the hole better than at the reference. The final state is the one that an SCF with a closed shell reached, and there are no satellites, widths or intensities. Few atoms lie beside a dilute defect, so a shift doesn't show that its peak could be seen. A small v is a vacancy.", "lab_check": "This method missed its lab check, whose mark was a mean miss of 25%. On 36 shifts of a host's atom with one or two known bonds changed, r²SCAN's mean miss was 0.63 eV, or 56% of the measured shifts' mean size (59% in HSE06 and 52% in PBEsol). Of the 34 that were measured at 0.3 eV or more, it gave 33 the right sign and 1 almost no shift, but it gave the smaller shift of Si–H in silicon the wrong sign. All are lines of O, C, Si, Ge or As, so no metal's line was checked, and none was measured at a lone defect in a bulk crystal. They are of the same bond at a surface, at an interface or in a film, where its strain, screening and charge differ. Our shift was too large in 13 of the 14 where our defect was charged (mostly O–H), and too small in 15 of the 22 where it was neutral. On 6 shifts between two forms of a guest, mostly in heavily doped or implanted samples, r²SCAN's mean miss was 2.55 eV (89%), with every sign right. Most of that miss is from two shifts in SiO₂ between forms of opposite charge, which it made about 2.5 times too large.", "known_error": "In our tests in r²SCAN, a cell about twice as large moved 35 shifts at 16 charged defects by a mean 0.02 eV (1.5% of their mean size) and at most 0.08, and 12 shifts at 6 neutral ones by a mean 0.04 eV (6%) and at most 0.15, at a deep defect in silicon. A cutoff of 600 eV with harder PAW files for the light elements moved 20 shifts by a mean 0.01 eV (0.7%). Like atoms' core levels in the perfect cells differ by up to 0.04 eV, and mostly by under 0.01, so a shift of under 0.1 eV means little. Searching 61 defects again, with three times the random moves, found a lower state at 7 of their 183 stable charges (4%).", "notes": ["In our test on one pair of gas molecules, the frozen core of this PAW file for Mg made the Mg 2p shift 13% larger than all-electron ΔSCF's in PySCF."], "lines": [{"line": "Mg 2p", "atom": "Mg1", "which": "the defect's own Mg", "neighbours_in_r²SCAN": "4 O at 1.86 to 1.95 Å", "Bader_charge_in_r²SCAN_e": 1.67, "against": "the line of Mg_Si(-2) in the same crystal", "shift_eV": {"r²SCAN": 1.37, "HSE06": 1.39, "PBEsol": 1.34}, "agreement_between_methods": "The three methods agree on the sign. They span 0.05 eV, or 4% of their mean size.", "parts_in_r²SCAN_eV": {"initial_state": 1.35, "screening": 0.02}, "alignment_and_images_included_in_r²SCAN_eV": 0.76, "reference_sites_in_r²SCAN": [{"neighbours": "4 O at 1.89 to 1.90 Å", "Bader_charge_e": 1.66}]}, {"line": "Li 1s", "atom": "Li2", "which": "the defect's own Li", "neighbours_in_r²SCAN": "4 O at 1.86 to 2.06 Å", "Bader_charge_in_r²SCAN_e": 0.86, "against": "the line of Li_i(+1) in the same crystal", "shift_eV": {"r²SCAN": -3.03, "HSE06": -3.06, "PBEsol": -2.95}, "agreement_between_methods": "The three methods agree on the sign. They span 0.11 eV, or 4% of their mean size.", "parts_in_r²SCAN_eV": {"initial_state": -2.95, "screening": -0.08}, "alignment_and_images_included_in_r²SCAN_eV": -1.49, "reference_sites_in_r²SCAN": [{"neighbours": "4 O at 1.95 to 1.98 Å and 2 Si at 2.55 to 2.60 Å", "Bader_charge_e": 0.87}]}, {"line": "O 1s", "atom": "O6", "which": "the O whose bonds the defect changes most, or one of several such, which is on or near a site of its own, 1.9 Å from the nearest part of the defect", "neighbours_in_r²SCAN": "1 Si at 1.57 Å, 1 Li at 1.86 Å and 1 Mg at 1.95 Å", "Bader_charge_in_r²SCAN_e": -1.6, "against": "the line of O in the perfect crystal", "shift_eV": {"r²SCAN": -2.7, "HSE06": -2.72, "PBEsol": -2.61}, "agreement_between_methods": "The three methods agree on the sign. They span 0.11 eV, or 4% of their mean size.", "parts_in_r²SCAN_eV": {"initial_state": -2.51, "screening": -0.19}, "alignment_and_images_included_in_r²SCAN_eV": -0.74, "reference_sites_in_r²SCAN": [{"neighbours": "2 Si at 1.61 to 1.62 Å", "Bader_charge_e": -1.62}]}], "structure_in_r²SCAN": {"shape": "One Mg lies 0.30 Å from a 4-fold site of Si, with 4 O at 1.86 to 1.95 Å. One Li lies between the sites, with 4 O at 1.86 to 2.06 Å. Those two atoms are 2.63 Å apart.", "largest_force_eV_per_Å": 0.02, "nearest_and_most_shifted_atoms": {"columns": "atom, x, y and z (Å from the defect's middle), Bader charge (e), and initial-state shift (eV; Li 1s, Mg 2p, O 1s and Si 2p) from its own site in the perfect crystal, or for one of the defect's own atoms from its reference", "rows": ["Mg1 -1.317 0.000 -0.002 +1.67 +1.35", "Li2 1.317 0.001 0.002 +0.86 -2.95", "O3 -2.308 1.437 0.628 -1.59 -3.15", "O4 0.064 -0.598 1.234 -1.60 -2.50", "O5 -2.352 -1.414 -0.619 -1.59 -3.16", "O6 0.066 0.585 -1.241 -1.60 -2.51", "O7 2.949 -1.077 -0.642 -1.63 +0.05", "O8 2.948 1.078 0.658 -1.63 +0.07", "Si9 3.984 0.002 0.003 +3.23 -0.04", "Si10 0.458 -1.995 1.838 +3.21 -1.50", "Si11 0.454 1.979 -1.858 +3.21 -1.50", "Si12 -2.130 -2.395 -1.808 +3.21 -1.86", "Si13 -2.097 2.424 1.812 +3.20 -1.84", "O14 1.992 -1.915 2.397 -1.63 -0.88", "O15 1.972 1.884 -2.451 -1.63 -0.89", "Si16 2.882 -2.248 -1.791 +3.23 -0.30"]}, "references": {"Li_i(+1)": "One Li lies between the sites, with 4 O at 1.95 to 1.98 Å and 2 Si at 2.55 to 2.60 Å.", "Mg_Si(-2)": "One Mg lies on a 4-fold site of Si, with 4 O at 1.89 to 1.90 Å."}, "primitive_cell_Å": ["4.9192 0.0000 0.0000", "-2.4596 4.2602 0.0000", "0.0000 0.0000 5.4160"], "supercell_matrix": [[-2, 1, 0], [-2, -3, 0], [2, 1, 2]], "nearest_image_Å": 13}, "run_times": ["r²SCAN relaxation in VASP, with core levels and a triplet's single point, 3 runs (144 to 145 atoms): 736 to 1,152 s each on 16 vCPUs (AMD EPYC, Intel Xeon).", "r²SCAN relaxation of the perfect cell in VASP, with core levels and Bader charges (144 atoms): 271 s on 16 vCPUs (Intel Xeon).", "r²SCAN single point in VASP, and its Bader charges in critic2, 4 runs (144 to 145 atoms): 145 to 225 s each on 16 vCPUs (AMD EPYC, Intel Xeon).", "r²SCAN single points without a core hole and with each, in VASP, from a semilocal warm-up, 4 runs (144 to 145 atoms): 248 to 604 s each on 16 vCPUs (AMD EPYC, Intel Xeon).", "HSE06 single point without a core hole, in VASP, from a semilocal warm-up, 4 runs (144 to 145 atoms): 608 to 944 s each on 16 vCPUs (AMD EPYC).", "HSE06 single point with a core hole, in VASP, from a semilocal warm-up, 6 runs (144 to 145 atoms): 527 to 1,044 s each on 16 vCPUs (AMD EPYC, Intel Xeon).", "PBEsol single points without a core hole and with each, in VASP, from a semilocal warm-up, 4 runs (144 to 145 atoms): 157 to 237 s each on 16 vCPUs (AMD EPYC, Intel Xeon).", "PBEsol single point without a core hole, in VASP, from a semilocal warm-up (144 atoms): 74 s on 16 vCPUs (Intel Xeon)."]}